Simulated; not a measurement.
{"formula": "Li2LaInO4", "space_group": "I-42m", "property": "orbital make-up of the electronic states", "method": {"name": "r²SCAN, with Löwdin's projections of the states", "program": "our DFT code", "known_error": "In our tests on 61 crystals, our DFT code and VASP agreed within 0.05 eV on a centre and 1 point on a share nine times in ten, but another choice of orbitals often changes a share by 10 to 60% of itself, and typically moves a centre by 0.1 eV, or by 0.3 for an early metal's d and 0.7 for a metal's p."}, "notes": ["Our DFT code projects the states on free atoms' orbitals, made orthogonal by Löwdin's method, and our own script averages over energy, so counts and shares are approximate.", "A shell's centre is the mean energy of the middle 80% of its filled states, over all its element's atoms, and its marks are the means around their 10% and 90% points. Its count includes its share of the bonds, so a formally empty shell has one too.", "What a shell has below the lowest energy that is counted, as in the 2s bands of N, O and F, is left out, so its count can be short.", "Energies are from the valence-band top, and states are counted down to −12 eV, or −17 for In 5s. A shell may have gaps between its marks, so its centre is a mean and needn't be a level. Weight in a distant band can pull a mark far out, and the centre too.", "The shares of the highest filled and the lowest empty state are means over any states that are degenerate with them. Those within 0.3 eV can differ, since a flatter band nearby can outweigh that state.", "The d shell of La is wide enough to take in part of the neighbours' states, so its weight in the filled states can be too high.", "The f shell of La is empty in the free atom, so its count is mixed in from other states, and its weight in the filled states depends much on the projection.", "These states are calculated without spin–orbit coupling, which would split In 5p.", "The remaining notes are on the crystal's structure and ground state.", "The gap in r²SCAN is typically 20 to 30% too narrow, by our tests."], "caution": "Some of these results are doubtful; see the notes after them.", "values": {"filled_shells": {"La 5d": {"electrons_per_atom": 1.3, "centre_eV": -1.86, "lower_mark_eV": -3.8, "upper_mark_eV": -0.6}, "La 4f": {"electrons_per_atom": 0.2, "centre_eV": -1.05, "lower_mark_eV": -2.7, "upper_mark_eV": -0.2}, "In 5s": {"electrons_per_atom": 0.6, "centre_eV": -4.05, "lower_mark_eV": -7.7, "upper_mark_eV": -2.5}, "In 5p": {"electrons_per_atom": 0.8, "centre_eV": -2.19, "lower_mark_eV": -4.1, "upper_mark_eV": -0.9}, "O 2p": {"electrons_per_atom": 5.0, "centre_eV": -1.22, "lower_mark_eV": -2.9, "upper_mark_eV": -0.2}}, "shares_within_0.3_eV_of_the_valence_band_top_percent": {"O 2p": 93, "La 4f": 1, "La 5d": 1, "the rest": 4}, "shares_within_0.3_eV_of_the_conduction_band_bottom_percent": {"In 5s": 21, "O 2p": 20, "La 5d": 1, "In 5p": 1, "the rest": 57}, "shares_of_the_highest_filled_state_percent": {"O 2p": 94, "La 4f": 1, "La 5d": 1, "the rest": 5}, "shares_of_the_lowest_empty_state_percent": {"In 5s": 20, "O 2p": 18, "the rest": 62}}, "structure": {"cell": {"a": 5.404, "c": 6.861}, "sites": [["Li", "4d", 0, 0.5, 0.25], ["La", "2a", 0, 0, 0], ["In", "2b", 0, 0, 0.5], ["O", "8i", 0.2254, 0.2254, 0.3335]], "relaxed_in": "r²SCAN", "starting_structure": "a calculated one from the Alexandria database"}, "ground_state": {"method": "r²SCAN", "program": "our DFT code", "energy_above_hull_meV_per_atom": 49, "magnetic_order": "none"}, "notes_on_the_results": {"notes": ["The rest of the states lies in shells that aren't named, such as most elements' outer s, or in no orbital, as between the atoms. At the conduction-band bottom it is so large that the named shells are a poor description. Most metals' empty p shells aren't projected on, so their neighbours' counts and shares take in part of that weight."]}, "run_times": {"this_property": ["Our DFT code, r²SCAN single point with density of states (8 atoms, 7×7×7 k-mesh, 15×15×15 k-mesh for the density of states): 20 s on 16 vCPUs (Intel Xeon)."]}}